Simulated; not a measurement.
{"formula": "BaAgZnSb2", "space_group": "I-4m2", "property": "optical response and colour of a metal", "method": {"name": "r²SCAN+rVV10", "program": "dft", "known_error": "In our tests on 21 metals, its reflectance near 633 nm missed the measured one by 4 percentage points in the median, but by 19 to 28 in copper, TiN and AuAl₂, and in an earlier test by 38 in VN."}, "notes": ["The spectrum is that of independent particles, without local fields or spin–orbit coupling. The free electrons' damping isn't calculated, but taken as 0.1 eV. The transitions between bands are smeared by 0.1 eV, and their lifetimes, which would smooth peaks and dips, are left out.", "A reflectance is a flat surface's at normal incidence, and the colour is that of its mirror reflection in daylight. They and ε are means over polarisations. The film is free-standing and has that mean ε, and the sunlight is AM1.5G. The sphere is far smaller than the wavelength, and a value for a range is a mean over photon energy.", "r²SCAN+rVV10 puts the filled d bands of Ag too high, so any transitions from them begin too low, in a true metal by some tenths of an eV.", "The lowest plasmon is taken as the first energy at which ε₁ rises through zero with an ε₂ under 2, or under 5 if that zero is sharp. The strongest peak of energy loss can lie far higher. Over 8 eV ε₁ often grazes zero, so the plasmon can be many eV wide, and another zero could have counted. Its energy hasn't been tested against measurement."], "values": {"unscreened_plasma_energy_of_free_electrons_eV": 3.73, "least_unscreened_plasma_energy_over_polarisations_eV": 3.11, "polarisation_of_plasmon_and_onset": "along c", "lowest_plasmon_eV": 11.27, "interband_onset_eV": null, "reflectance_percent": {"450 nm": 46, "550 nm": 43, "633 nm": 41, "650 nm": 40}, "permittivity_at_633_nm": {"ε1": 6.9, "ε2": 11}, "interband_ε2": {"0.5 eV": 31, "0.75 eV": 13, "1 eV": 8.3, "1.25 eV": 8.7, "1.5 eV": 9.0, "2 eV": 11, "3 eV": 19, "5 eV": 7.2}, "colour_CIELAB": {"L*": 71, "a*": 0, "b*": -4, "C*": 4}, "sunlight_absorbed_by_an_opaque_piece_percent": 55, "daylight_through_a_10_nm_film_percent": 36, "width_of_hyperbolic_range_eV": 0.0, "absorption_of_a_small_sphere_in_water_um2_per_um3": {"400 to 700 nm": 11, "700 to 1350 nm": 7.5}, "mean_interband_ε2_from_800_to_2500_nm": 12}, "structure": {"cell": {"a": 4.533, "c": 13.166}, "sites": [["Ba", "2a", 0, 0, 0], ["Ag", "2c", 0, 0.5, 0.25], ["Zn", "2d", 0, 0.5, 0.75], ["Sb", "4e", 0, 0, 0.3726]], "relaxed_in": "r²SCAN+rVV10", "starting_structure": "a calculated one from the Alexandria database"}, "ground_state": {"method": "r²SCAN+rVV10", "program": "dft", "energy_above_hull_meV_per_atom": 86, "magnetic_order": "none"}, "notes_on_the_results": {"notes": ["The free electrons' plasma energy is 3.73 eV (3.1 across c and 4.7 along c). The plasmon is given for light polarised along c, where the crystal conducts best. That polarisation's ε₁ first rises through zero at 1.49 eV, but with an ε₂ of 19 that is too damped to count as a plasmon. The lowest zero that is sharp, or has little loss, is the plasmon at 11.27 eV.", "Up to 8 eV, the mean ε₂ of the transitions between bands has a local peak of 19 at 3.0 eV. For light polarised along c, the ε₂ of the transitions between bands is already over 1 at 0.3 eV, the lowest energy that is looked at, so no onset is given. A clear window, in which it stays under 1 just above the plasmon, is looked for only where the plasmon lies under 5 eV.", "At 633 nm, by axis, ε is 11 + 7.3i across c and −1.1 + 18i along c. Depending on the polarisation, it reflects 34% across c and 53% along c, a contrast of 19 points.", "Between 0.5 and 5 eV, a small sphere of it in water absorbs with its most prominent peak at 0.98 eV, where its cross-section for each volume is 14 μm² per μm³ and ε is −2.3 + 5.3i for the polarisation that absorbs most. By 5 eV that cross-section has risen further, to 75. The sphere's plasmon needs ε₁ near −3.5 and a small ε₂.", "From 1.69 eV to 3.71 eV, ε₁ is negative for one polarisation and positive for another, and that is the widest of several such stretches. But to count as hyperbolic it has to be larger in size than ε₂ in both, and no such range is 0.05 eV wide. Within that stretch it comes nearest at 2.44 eV, where ε is 13 + 9.7i across c and −3.6 + 14i along c."]}, "run_times": {"this_property": ["r²SCAN+rVV10 single point with independent-particle optics (5 atoms, 512 k-points, 79 bands, k·p interpolation between the k-points): 78 s on 4 vCPUs (Intel Xeon)."]}}